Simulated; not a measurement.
{"formula": "CaCl2·H2O", "space_group": "Pnma", "property": "electric field gradients and quadrupole couplings", "method": {"name": "r²SCAN+rVV10", "program": "dft", "known_error": "In our tests on 74 crystals, 83 quadrupole couplings of various elements lay typically 10% from the measured ones, and within 25% four times in five, though small ones can be far off."}, "notes": ["The gradients are for atoms at rest. Vzz is the tensor's principal value of largest size. A coupling is the size of eQVzz/h, for the isotope's tabulated quadrupole moment Q (Stone, IAEA, INDC(NDS)-0833, 2021). A site's number counts its element's sites in the structure's order.", "Our tests had no ²H. Where water or a CH₃, NH₃ or NH₄ group turns, a measured coupling is an average, and can be far smaller.", "The remaining notes are on the crystal's structure and ground state.", "The gap in r²SCAN+rVV10 is typically 20 to 30% too narrow, by our tests."], "caution": "Some of these results are doubtful; see the notes after them.", "structure": {"cell": {"a": 10.719, "b": 3.79, "c": 8.812}, "sites": [["Ca", "4c", 0.1754, 0.25, 0.1082], ["O", "4c", 0.1756, 0.25, 0.6048], ["H", "4c", 0.1117, 0.25, 0.6836], ["H", "4c", 0.1291, 0.25, 0.5101], ["Cl", "4c", 0.3869, 0.25, 0.8304], ["Cl", "4c", 0.3986, 0.25, 0.3913]], "relaxed_in": "r²SCAN+rVV10", "starting_structure": "a guess, made by putting other elements into another crystal's structure, and relaxing or resizing it with learned potentials"}, "values": {"sites": {"Ca": {"Vzz_1e21_V_per_m2": -2.0, "asymmetry": 0.04, "isotope": "43Ca", "quadrupole_coupling_size_MHz": 1.98, "highest_NQR_line_MHz": 0.424}, "O": {"Vzz_1e21_V_per_m2": -13.1, "asymmetry": 0.82, "isotope": "17O", "quadrupole_coupling_size_MHz": 8.14, "highest_NQR_line_MHz": 2.22}, "H1": {"Vzz_1e21_V_per_m2": 3.79, "asymmetry": 0.1, "isotope": "2H", "quadrupole_coupling_size_MHz": 0.262, "highest_NQR_line_MHz": 0.203}, "H2": {"Vzz_1e21_V_per_m2": 3.87, "asymmetry": 0.11, "isotope": "2H", "quadrupole_coupling_size_MHz": 0.267, "highest_NQR_line_MHz": 0.208}, "Cl1": {"Vzz_1e21_V_per_m2": -2.79, "asymmetry": 0.04, "Vzz_axis": "along a (towards a neighbouring H)", "isotope": "35Cl", "quadrupole_coupling_size_MHz": 5.51, "highest_NQR_line_MHz": 2.75}, "Cl2": {"Vzz_1e21_V_per_m2": 0.84, "asymmetry": 0.67, "Vzz_axis": "at 54° to the line to its nearest atom, an H", "isotope": "35Cl", "quadrupole_coupling_size_MHz": 1.67, "highest_NQR_line_MHz": 0.894}}}, "ground_state": {"method": "r²SCAN+rVV10", "program": "dft", "energy_above_hull_meV_per_atom": 0, "magnetic_order": "none"}, "notes_on_the_results": {"notes": ["By Löwdin's projections, Cl1's p orbital along the axis of Vzz holds 1.89 electrons, and the two across it 1.85 each on average; Cl2's p orbital along the axis of Vzz holds 1.84 electrons, and the two across it 1.86 each on average. These counts move charge from anions to cations, so they compare only between sites with like neighbours, and to about 0.03 electron. In our tests an imbalance of under 0.2 electron followed the gradient poorly.", "Where the asymmetry is near 1, Vzz's sign and axis say little."]}, "run_times": {"this_property": ["r²SCAN+rVV10 single point with electric field gradients (24 atoms, 120 k-points): 9 s on 16 vCPUs (Intel Xeon).", "r²SCAN+rVV10 single point (24 atoms, 120 k-points): 12 s on 16 vCPUs (Intel Xeon).", "Together these used 5.6 vCPU-minutes."]}}